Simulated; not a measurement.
{"formula": "Tl6SI4", "space_group": "P4/mnc", "property": "relaxed structure and ground state", "method": {"name": "r²SCANh", "program": "dft", "in_general": "The crystal is relaxed with density functional theory in a plane-wave PAW code, using r²SCANh, a hybrid of r²SCAN with a tenth of exact exchange, with spin. DFT starts from a learned potential's guess (PET-MAD or PET-OMat) where that lies near the starting structure, and from the starting structure too where the guess goes far. A few collinear magnetic orders are tried wherever a moment survives, and the relaxation keeps the starting symmetry unless such an order lowers it. All this is at 0 K, for perfectly ordered crystals, without zero-point energy, spin–orbit coupling, a Hubbard U or long-range dispersion forces. Here r²SCAN relaxes each crystal first and searches its magnetic orders. r²SCANh then relaxes it again on a coarser k-mesh, and its energy is corrected to the usual mesh by the change that r²SCAN shows between the two. That leaves an error of about 2 meV per atom in an insulator, and up to 20 in a metal. Where both functionals give a crystal no moments and a gap of over 0.15 eV, and r²SCAN shows that the coarser mesh displaces its structure, that is corrected in the same way.", "caveats": ["Spin–orbit coupling, which is left out, may narrow this gap. In our tests on 202 insulators with thallium, pooled over methods from PBE and r²SCAN to hybrids and G₀W₀, it took 0.15 eV off the gap in the median, and up to 1.0."]}, "structure": {"cell": {"a": 9.328, "c": 9.859}, "sites": [["Tl", "4e", 0, 0, 0.2937], ["Tl", "8h", 0.1008, 0.305, 0], ["S", "2a", 0, 0, 0], ["I", "8g", 0.1665, 0.6665, 0.25]], "relaxed_in": "r²SCANh", "starting_structure": "a measured one from the Crystallography Open Database", "before_relaxation": {"space_group": "P4/mnc", "cell": {"a": 9.176, "c": 9.588}, "sites": [["Tl", "4e", 0, 0, 0.2984], ["Tl", "8h", 0.1076, 0.3101, 0], ["S", "2a", 0, 0, 0], ["I", "8g", 0.1623, 0.6623, 0.25]]}}, "values": {"volume_Å3_per_atom": 38.99, "density_g_per_cm3": 6.84, "formation_energy_eV_per_atom": -0.709, "band_gap_eV": 2.42, "least_direct_gap_eV": 2.42, "magnetic_order": "none"}, "measured": ["Measured at an unlisted temperature: a = 9.176 Å and c = 9.588 Å (Nguyen et al., Chemistry of Materials, 2013; COD 4001792). The relaxed volume is 6.3% larger. In the measured cell, the relaxed fractional coordinates put every atom within 0.08 Å of its measured place."], "notes_on_the_results": {"notes": ["Relaxed Tl₆SI₄: space group P4/mnc, 22 atoms in the primitive cell, 38.99 Å³ per atom, 6.84 g/cm³", "Neighbours: Tl1 has 1 S at 2.90 Å and 4 I at 3.50 Å. Tl2 has 1 S at 3.00 Å and 4 I (2 at 3.52 and 2 at 3.53 Å) [2 more I at 4.22 Å]. S has 6 Tl (2 at 2.90 and 4 at 3.00 Å). I has 6 Tl (2 at 3.50, 2 at 3.52 and 2 at 3.53 Å).", "Formation energy: −0.709 eV per atom, from hcp Tl (space group P6_3/mmc), orthorhombic S₈ (space group Fddd) and solid I₂ (space group Cmce).", "Magnetism: no moments.", "r²SCAN had relaxed the crystal to 38.80 Å³ per atom.", "Band gap (r²SCANh): 2.42 eV, direct, at Γ. Spin–orbit coupling, which is left out, may narrow this gap. In our tests on 202 insulators with thallium, pooled over methods from PBE and r²SCAN to hybrids and G₀W₀, it took 0.15 eV off the gap in the median, and up to 1.0. On this structure r²SCAN's gap is 2.00 eV, and direct."]}, "run_times": {"this_calculation": ["r²SCAN single point, 3 runs (22 atoms): from 9 s (8 k-points) to 27 s (3×3×3 k-mesh, spin-polarised) on 4 vCPUs (AMD EPYC), summing to 55 s.", "r²SCAN relaxation, 2 runs (22 atoms): 20 s (54 k-points, 2 steps) and 21 s (3×3×3 k-mesh, 5 steps) on 16 vCPUs (Intel Xeon).", "r²SCANh relaxation (22 atoms, 8 k-points, 4 steps): 43 s on 32 vCPUs (AMD EPYC).", "r²SCAN single point with band energies (22 atoms, 3×3×3 k-mesh, bands at 52 k-points): 17 s on 16 vCPUs (AMD EPYC).", "r²SCAN single point with band energies (22 atoms, 3×3×3 k-mesh, bands at 5 k-points): 12 s on 4 vCPUs (AMD EPYC).", "r²SCANh single point (22 atoms, 3×3×3 k-mesh): 34 s on 32 vCPUs (Intel Xeon).", "Together these used 61 vCPU-minutes."]}}